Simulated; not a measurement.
{"formula": "C5H18B9N", "space_group": "P-1", "property": "orbital make-up of the electronic states", "method": {"name": "r²SCAN+rVV10, with Löwdin's projections of the states", "program": "our DFT code", "known_error": "In our tests on 61 crystals, our DFT code and VASP agreed within 0.05 eV on a centre and 1 point on a share nine times in ten, but another choice of orbitals often changes a share by 10 to 60% of itself, and typically moves a centre by 0.1 eV, or by 0.3 for an early metal's d and 0.7 for a metal's p."}, "notes": ["Our DFT code projects the states on free atoms' orbitals, made orthogonal by Löwdin's method, and our own script averages over energy, so counts and shares are approximate.", "A shell's centre is the mean energy of the middle 80% of its filled states, over all its element's atoms, and its marks are the means around their 10% and 90% points. Its count includes its share of the bonds, so a formally empty shell has one too.", "Energies are from the valence-band top, and states are counted down to −12 eV. A shell may have gaps between its marks, so its centre is a mean and needn't be a level. Weight in a distant band can pull a mark far out, and the centre too.", "The shares of the highest filled and the lowest empty state are means over any states that are degenerate with them. Those within 0.3 eV can differ, since a flatter band nearby can outweigh that state.", "The rest of the states lies in shells that aren't named, such as most elements' outer s, or in no orbital, as between the atoms.", "The remaining notes are on the crystal's structure and ground state.", "In a crystal of molecules, the gap in r²SCAN+rVV10 was typically 35 to 45% narrower than by G₀W₀ in our tests."], "caution": "Some of these results are doubtful; see the notes after them.", "values": {"filled_shells": {"C 2p": {"electrons_per_atom": 2.9, "centre_eV": -5.33, "lower_mark_eV": -10.4, "upper_mark_eV": -1.7}, "H 1s": {"electrons_per_atom": 0.8, "centre_eV": -4.5, "lower_mark_eV": -9.2, "upper_mark_eV": -1.8}, "B 2p": {"electrons_per_atom": 2.3, "centre_eV": -3.68, "lower_mark_eV": -8.4, "upper_mark_eV": -1.0}, "N 2p": {"electrons_per_atom": 3.5, "centre_eV": -6.59, "lower_mark_eV": -11.4, "upper_mark_eV": -2.7}}, "shares_within_0.3_eV_of_the_valence_band_top_percent": {"B 2p": 80, "H 1s": 11, "C 2p": 6, "N 2p": 1, "the rest": 2}, "shares_within_0.3_eV_of_the_conduction_band_bottom_percent": {"C 2p": 67, "N 2p": 22, "B 2p": 4, "H 1s": 2, "the rest": 4}, "shares_of_the_highest_filled_state_percent": {"B 2p": 79, "H 1s": 14, "C 2p": 5, "N 2p": 1, "the rest": 1}, "shares_of_the_lowest_empty_state_percent": {"C 2p": 67, "N 2p": 20, "B 2p": 5, "H 1s": 3, "the rest": 5}}, "structure": {"cell": {"a": 5.709, "b": 10.026, "c": 10.184, "alpha": 88.93, "beta": 76.86, "gamma": 85.18}, "sites": [["C", "2i", 0.0188, 0.1331, 0.2123], ["C", "2i", 0.0194, 0.6454, 0.6992], ["C", "2i", 0.096, 0.2273, 0.2876], ["C", "2i", 0.174, 0.8301, 0.8464], ["C", "2i", 0.2817, 0.7014, 0.8297], ["H", "2i", 0.0325, 0.4311, 0.3591], ["H", "2i", 0.0693, 0.6097, 0.2229], ["H", "2i", 0.1051, 0.0324, 0.2004], ["H", "2i", 0.081, 0.1237, 0.8913], ["H", "2i", 0.0902, 0.1442, 0.6052], ["H", "2i", 0.1645, 0.387, 0.9977], ["H", "2i", 0.2418, 0.2033, 0.3381], ["H", "2i", 0.2507, 0.4208, 0.502], ["H", "2i", 0.2414, 0.9002, 0.9052], ["H", "2i", 0.3, 0.8082, 0.1824], ["H", "2i", 0.3328, 0.8125, 0.3699], ["H", "2i", 0.4315, 0.6671, 0.8738], ["H", "2i", 0.4037, 0.83, 0.5535], ["H", "2i", 0.4563, 0.9919, 0.3011], ["H", "2i", 0.4522, 0.5273, 0.2748], ["H", "2i", 0.4447, 0.655, 0.4435], ["H", "2i", 0.4951, 0.669, 0.1098], ["H", "2i", 0.4711, 0.138, 0.9833], ["B", "2i", 0.1354, 0.3444, 0.7546], ["B", "2i", 0.2223, 0.1927, 0.8253], ["B", "2i", 0.2297, 0.2028, 0.6484], ["B", "2i", 0.2755, 0.3506, 0.8888], ["B", "2i", 0.316, 0.3664, 0.5939], ["B", "2i", 0.3351, 0.4662, 0.7428], ["B", "2i", 0.4758, 0.1235, 0.7088], ["B", "2i", 0.4916, 0.1978, 0.8791], ["B", "2i", 0.4835, 0.7837, 0.4447], ["N", "2i", 0.2049, 0.6098, 0.7572]], "relaxed_in": "r²SCAN+rVV10", "starting_structure": "a measured one from the Crystallography Open Database"}, "ground_state": {"method": "r²SCAN+rVV10", "program": "our DFT code", "energy_above_hull_meV_per_atom": 200, "magnetic_order": "none"}, "notes_on_the_results": {"notes": ["What a shell has below the lowest energy that is counted, as in the 2s bands of N, O and F, is left out, so its count can be short. That limit may run through a band here, so the marks and centres of C 2p and N 2p may depend on it.", "The remaining notes are on the crystal's structure and ground state.", "Its volume ends 5% smaller than in the measured structure from which it began. The calculation leaves out thermal and zero-point expansion."]}, "run_times": {"this_property": ["Our DFT code, r²SCAN+rVV10 single point with density of states (66 atoms, 45 k-points, 360-point k-mesh for the density of states): 2.0 min on 16 vCPUs (AMD EPYC)."]}}